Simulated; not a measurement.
{"formula": "YCoIn5", "space_group": "P4/mmm", "property": "orbital make-up of the electronic states", "method": {"name": "r²SCAN, with Löwdin's projections of the states", "program": "our DFT code", "known_error": "In our tests on 61 crystals, our DFT code and VASP agreed within 0.05 eV on a centre and 1 point on a share nine times in ten, but another choice of orbitals often changes a share by 10 to 60% of itself, and typically moves a centre by 0.1 eV, or by 0.3 for an early metal's d and 0.7 for a metal's p."}, "notes": ["Our DFT code projects the states on free atoms' orbitals, made orthogonal by Löwdin's method, and our own script averages over energy, so counts and shares are approximate.", "A shell's centre is the mean energy of the middle 80% of its filled states, over all its element's atoms, and its marks are the means around their 10% and 90% points. Its count includes its share of the bonds, so a formally empty shell has one too.", "Energies are from the Fermi level, and states are counted down to −12 eV, or −17 for Y 4d, In 5s and In 5p. A shell may have gaps between its marks, so its centre is a mean and needn't be a level. Weight in a distant band can pull a mark far out, and the centre too.", "Densities of states are of both spins, and are converged to about 5%, except beside narrow peaks and in dips. Those at the Fermi level are averaged over about 0.1 eV, so beside a steep edge they take in its tail.", "The rest of the states lies in shells that aren't named, such as most elements' outer s, or in no orbital, as between the atoms. Most metals' empty p shells aren't projected on, so their neighbours' counts and shares take in part of that weight.", "The d shell of Y is wide enough to take in part of the neighbours' states, so its weight in the filled states and at the Fermi level can be too high.", "These states are calculated without spin–orbit coupling, which would split In 5p.", "The remaining notes are on the crystal's structure and ground state.", "r²SCAN puts the magnetic metals Cr, Fe and Co too low in energy beside many of their compounds, so one that has been made can seem unstable, most of all where that element is among its competing phases."], "structure": {"cell": {"a": 4.545, "c": 7.454}, "sites": [["Y", "1a", 0, 0, 0], ["Co", "1b", 0, 0, 0.5], ["In", "1c", 0.5, 0.5, 0], ["In", "4i", 0, 0.5, 0.3078]], "relaxed_in": "r²SCAN", "starting_structure": "a calculated one from the Materials Project"}, "values": {"filled_shells": {"Y 4d": {"electrons_per_atom": 2.4, "centre_eV": -2.43, "lower_mark_eV": -6.2, "upper_mark_eV": -0.5}, "Co 3d": {"electrons_per_atom": 8.0, "centre_eV": -1.35, "lower_mark_eV": -2.5, "upper_mark_eV": -0.6}, "In 5s": {"electrons_per_atom": 1.1, "centre_eV": -5.88, "lower_mark_eV": -8.9, "upper_mark_eV": -2.5}, "In 5p": {"electrons_per_atom": 2.0, "centre_eV": -3.41, "lower_mark_eV": -7.6, "upper_mark_eV": -0.9}}, "states_at_the_fermi_level_per_eV_per_atom": 0.32, "mean_states_per_eV_per_atom_in_ranges_from_the_fermi_level": {"−1.5 to 0 eV": 0.77, "−0.3 to 0 eV": 0.34, "0 to 0.3 eV": 0.34, "0 to 1.5 eV": 0.44}, "shares_at_the_fermi_level_percent": {"In 5p": 42, "Co 3d": 31, "Y 4d": 17, "In 5s": 8, "the rest": 3}, "states_at_the_fermi_level_per_eV_per_atom_of_its_element": {"Y 4d": 0.38, "Co 3d": 0.68, "In 5s": 0.034, "In 5p": 0.18}}, "ground_state": {"method": "r²SCAN", "program": "our DFT code", "energy_above_hull_meV_per_atom": 1, "magnetic_order": "none"}, "notes_on_the_results": {"notes": ["Within 1.5 eV of the Fermi level the density of states, per eV and atom and averaged over about 0.1 eV, is highest (1.78) at −1.05 eV. It stays above half of that from −1.28 to −0.88 eV. Within 1.5 eV of the Fermi level it is lowest (0.32) at the Fermi level."]}, "run_times": {"this_property": ["Our DFT code, r²SCAN single point with density of states (7 atoms, 320 k-points, 2,025-point k-mesh for the density of states): 52 s on 4 vCPUs (AMD EPYC)."]}}